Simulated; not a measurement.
{"material": "P6₃/mcm Hf₅Ge₃(10-10) on Pm-3m NbIr₃(110)", "family": "joints between two conductors", "design": {"substrate": "NbIr3", "film": "Hf5Ge3", "fit": 1}, "method": "One abrupt interface between two stoichiometric slabs in vacuum, at 0 K, with the film strained to the substrate. Indices are on the axes of each space group's standard setting. Each crystal was relaxed beforehand in r²SCAN+rVV10 in VASP. The learned potential PET-MAD ranked its faces and endings, and with D3 chose the arrangement, and but for magnetic metals and some other magnets set the film's thinning and inner displacements and each slab's far face, which DFT holds as they are. r²SCAN+rVV10 in our DFT code (PAW, 480 eV, dipole correction) relaxed up to 6 Å on each side of the interface, and the same atoms of each slab alone, for up to three pairs of endings. The values are those of the pair with the highest work of separation less the cost of its two cuts, which is the potential's less what the bare slabs gain in DFT.", "check_against_measurements": {"summary": "The works were compared with published values for 30 pairs. The 6 pairs of solid elements, whose values rest on estimated surface energies, were 0.27 J/m² off (root mean square), but the 24 of a metal on a carbide, nitride or boride, mostly measured as liquid drops and then raised by 28% (the median by which the solid metals' calculated surface energies exceed their liquids' measured surface tensions), were 1.3 J/m² too high on average, and their differences hardly beat predicting none (1.15 against 1.26 J/m²). The work functions of 41 faces, nearly all of elements, were 0.31 eV off, and 0.11 eV too low on average. Works between other compounds, and the distance, are unchecked. About a fifth of the library was added after this comparison: most of its magnets, ordered alloys and semimetals, every crystal of over 24 atoms, and those with Pr, Nd or a noble gas.", "properties": {"work of separation": {"bar": "missed, with an error in a change of 1.18 J/m², against a bar of 0.45 and 1.44 for predicting no change", "least_change_taken_as_resolved": "1.45 J/m²"}, "contact potential": {"bar": "missed, with an error in a change of 0.41 eV, against a bar of 0.30 and 0.82 for predicting no change", "least_change_taken_as_resolved": "0.45 eV"}}}, "warnings": ["Nothing tests how far the two crystals would react in time, or whether this interface could be grown. Other faces, endings or oxygen contents can give very different values."], "substrate": {"formula": "NbIr3", "space_group": "Pm-3m", "lattice_lengths_A": [3.888, 3.888, 3.888], "face": "(110)", "cells_in_the_ending": 1, "outer_planes_before_relaxing": "Ir₂, NbIr at 1.4 Å, Ir₂ at 2.7 Å", "on_the_relaxed_bare_face": "each element's outermost atom lies at a depth of 0.0 Å for Ir and 1.2 Å for Nb", "bare_work_function_eV": 4.6}, "film": {"formula": "Hf5Ge3", "space_group": "P6_3/mcm", "lattice_lengths_A": [7.929, 7.929, 5.502], "face": "(10-10)", "cells_in_the_ending": 1, "outer_planes_before_relaxing": "Hf₂, Hf₂ at 0.6 Å, Ge₂ at 0.9 Å, Ge₂ at 2.5 Å", "on_the_relaxed_bare_face": "each element's outermost atom lies at a depth of 0.0 Å for Hf and 0.5 Å for Ge", "note": "The lattice lengths are the unstrained crystal's, and the bare levels the strained film's.", "bare_work_function_eV": 3.77}, "fit": "1 cell of Hf₅Ge₃(10-10) on 2 of NbIr₃(110), with [0001] along [1-10], in 42.8 Å² and 72 atoms; the film is strained by −0.1% and −1.9% in the plane and +0.9% along its normal", "values": {"work_of_separation_J_per_m2": 5.71, "shortest_distance_across_A": 2.42, "contact_potential_eV": -0.83}, "standard_errors": {}, "definitions": {"work_of_separation_J_per_m2": "The energy to part the interface into two relaxed slabs, with the film still strained.", "shortest_distance_across_A": "The shortest distance between an atom of the substrate and one of the film.", "contact_potential_eV": "The film's work function less the substrate's, on the bare faces that join."}, "search": ["the learned potential PET-MAD, with D3's dispersion, relaxed 48 placings of 6 pairs of endings, and has a work of separation of 5.72 J/m² for this one", "NbIr₃ ends, before relaxing and in one cell of its face, in Ir₂, NbIr at 1.4 Å, Ir₂ at 2.7 Å", "Hf₅Ge₃ ends, before relaxing and in one cell of its face, in Hf₂, Hf₂ at 0.6 Å, Ge₂ at 0.9 Å, Ge₂ at 2.5 Å"], "other_endings": ["in the same DFT with Hf₅Ge₃ ending in Hf₂Ge₂, Hf₂ at 1.7 Å, Hf₂ at 2.3 Å, Ge₂ at 2.7 Å, which ranks 0.25 J/m² behind: contact potential −0.83 eV and work of separation 5.47 J/m², with a bare work function of 3.77 eV for Hf₅Ge₃ and Ge–Ir nearest across (its joined cell's furthest atom, of Nb, moved 0.35 Å)", "in the same DFT with Hf₅Ge₃ ending in Ge₂, Hf₂ at 0.4 Å, Hf₂ at 0.9 Å, Hf₂Ge₂ at 2.7 Å, which ranks 0.64 J/m² behind: contact potential −0.14 eV and work of separation 4.93 J/m², with a bare work function of 4.46 eV for Hf₅Ge₃ and Ge–Ir nearest across (its joined cell's furthest atom, of Hf, moved 0.43 Å)"], "bonding": "shortest distance across 2.42 Å (Hf–Ir, the film's atom first); contacts within 1.17 times their covalent radii and 0.7 Å of both atoms' shortest: Hf–Ir 32.7 per nm² at 2.42–3.19 Å, Ge–Ir 4.7 per nm² at 2.66–2.68 Å, Hf–Nb 2.3 per nm² at 3.33 Å", "structure": {"cell_A": [[0.0, 5.498, 0.0], [-7.776, 0.0, 0.0], [0.0, 0.0, 40.32]], "symbols": "Nb Ir Ir Ir Nb Ir Ir Ir Nb Ir Ir Ir Nb Ir Ir Ir Nb Ir Ir Ir Nb Ir Ir Ir Nb Ir Ir Ir Nb Ir Ir Ir Nb Ir Ir Ir Nb Ir Ir Ir Hf Hf Ge Ge Hf Hf Hf Hf Ge Ge Ge Ge Hf Hf Hf Hf Hf Hf Ge Ge Hf Hf Hf Hf Ge Ge Ge Ge Hf Hf Hf Hf", "substrate_atoms": 40, "positions_from_the_learned_potential_A": [[-3.89, 2.75, 7.19], [-3.89, 5.49, 7.2], [-1.94, 4.11, 8.35], [-1.94, 1.38, 8.35], [-3.89, 5.5, 9.8], [-3.89, 2.75, 9.78], [-1.94, 1.38, 11.17], [-1.94, 4.12, 11.17], [-3.89, 2.75, 12.55], [-3.89, 0.0, 12.55], [-1.94, 4.12, 13.92], [-1.94, 1.37, 13.92], [-3.9, 5.49, 15.3], [-3.89, 2.75, 15.3], [-1.96, 1.37, 16.71], [-1.93, 4.13, 16.62], [-3.84, 2.81, 18.05], [-3.92, 0.0, 18.02], [-1.98, 4.24, 19.28], [-1.94, 1.37, 19.53], [-7.77, 2.75, 7.19], [-7.77, 5.49, 7.2], [-5.83, 4.11, 8.35], [-5.83, 1.38, 8.35], [-0.0, 5.5, 9.8], [-0.0, 2.75, 9.78], [-5.83, 1.38, 11.17], [-5.83, 4.12, 11.17], [0.0, 2.75, 12.55], [0.0, 0.0, 12.55], [-5.83, 4.12, 13.92], [-5.83, 1.37, 13.92], [-7.76, 0.01, 15.3], [-0.0, 2.75, 15.32], [-5.83, 1.37, 16.62], [-5.85, 4.11, 16.71], [-0.03, 2.7, 18.08], [-7.76, 5.49, 18.06], [-5.93, 4.07, 19.48], [-5.66, 1.42, 19.3], [-5.97, 3.47, 33.02], [-2.23, 0.71, 33.02], [-3.2, 3.46, 33.13], [-4.99, 0.72, 33.13], [-1.19, 3.46, 31.41], [-7.01, 0.72, 31.41], [-4.1, 4.84, 30.81], [-4.1, 2.09, 30.81], [-1.72, 0.71, 30.39], [-6.48, 3.46, 30.39], [-2.58, 3.47, 28.88], [-5.61, 0.71, 28.88], [-0.21, 4.84, 28.46], [-0.21, 2.09, 28.46], [-3.1, 0.72, 27.93], [-5.09, 3.46, 27.93], [-2.19, 3.47, 26.16], [-6.01, 0.7, 26.16], [-7.13, 3.45, 26.16], [-1.06, 0.73, 26.16], [-5.06, 3.45, 24.47], [-3.15, 0.73, 24.46], [-0.21, 4.82, 23.9], [-0.16, 2.07, 23.89], [-5.58, 0.66, 23.36], [-2.64, 3.47, 23.48], [-6.33, 3.53, 22.03], [-1.83, 0.68, 22.11], [-4.01, 4.97, 21.06], [-4.07, 2.21, 21.31], [-7.25, 0.51, 20.94], [-1.06, 3.24, 21.3]], "relaxed_positions_A": [[-3.89, 2.75, 7.19], [-3.89, 5.49, 7.2], [-1.94, 4.11, 8.35], [-1.94, 1.38, 8.35], [-3.89, 5.5, 9.8], [-3.89, 2.75, 9.78], [-1.94, 1.38, 11.17], [-1.94, 4.12, 11.17], [-3.89, 2.75, 12.55], [-3.89, 0.0, 12.55], [-1.94, 4.12, 13.92], [-1.94, 1.37, 13.92], [-3.89, 5.49, 15.33], [-3.89, 2.75, 15.29], [-1.95, 1.38, 16.71], [-1.94, 4.12, 16.62], [-3.84, 2.82, 18.05], [-3.92, -0.02, 18.01], [-1.95, 4.27, 19.28], [-1.96, 1.38, 19.55], [-7.77, 2.75, 7.19], [-7.77, 5.49, 7.2], [-5.83, 4.11, 8.35], [-5.83, 1.38, 8.35], [-0.0, 5.5, 9.8], [-0.0, 2.75, 9.78], [-5.83, 1.38, 11.17], [-5.83, 4.12, 11.17], [0.0, 2.75, 12.55], [0.0, 0.0, 12.55], [-5.83, 4.12, 13.92], [-5.83, 1.37, 13.92], [-7.77, 0.01, 15.32], [0.0, 2.74, 15.3], [-5.84, 1.37, 16.62], [-5.85, 4.11, 16.69], [-0.02, 2.7, 18.11], [-7.75, 5.5, 18.06], [-5.91, 4.06, 19.49], [-5.66, 1.39, 19.3], [-5.99, 3.47, 33.04], [-2.26, 0.72, 33.04], [-3.23, 3.47, 33.16], [-5.02, 0.72, 33.16], [-1.21, 3.47, 31.44], [-7.04, 0.72, 31.43], [-4.13, 4.84, 30.84], [-4.13, 2.09, 30.83], [-1.74, 0.72, 30.41], [-6.51, 3.47, 30.41], [-2.61, 3.48, 28.9], [-5.64, 0.72, 28.9], [-0.24, 4.85, 28.48], [-0.24, 2.1, 28.49], [-3.13, 0.73, 27.95], [-5.12, 3.46, 27.95], [-2.22, 3.48, 26.19], [-6.03, 0.71, 26.19], [-7.16, 3.46, 26.19], [-1.09, 0.74, 26.19], [-5.09, 3.47, 24.48], [-3.18, 0.74, 24.49], [-0.23, 4.83, 23.91], [-0.19, 2.08, 23.9], [-5.61, 0.67, 23.39], [-2.65, 3.48, 23.51], [-6.37, 3.53, 22.05], [-1.85, 0.7, 22.14], [-4.03, 5.01, 21.08], [-4.09, 2.24, 21.33], [-7.31, 0.52, 20.91], [-1.1, 3.28, 21.31]], "largest_force_eV_per_A": 0.024}, "run_times": ["structure search with the learned potential PET-MAD and D3 (72 atoms): 219 s on 16 vCPUs (AMD EPYC).", "r²SCAN+rVV10 relaxation of a slab in our DFT code, 7 runs (32 to 72 atoms): 49 to 338 s each on 16 vCPUs (Intel Xeon).", "r²SCAN+rVV10 single point of a slab in our DFT code, 7 runs (32 to 72 atoms): 41 to 266 s each on 16 vCPUs (AMD EPYC, Intel Xeon)."]}